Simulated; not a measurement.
{"formula": "SrBi2Cu2O4Se2", "space_group": "I4/mmm", "property": "relaxed structure and formation energy", "method": {"name": "r²SCAN+rVV10", "program": "dft", "known_error": "On layered crystals in our tests, it missed measured formation enthalpies by 0.08 eV per atom and volumes by 1.9% on average. Its competing phases and elements may have used any of our builds. Put on one zero, their energies agreed within 0.13 meV per atom in nine of ten, but about one magnetic run in fifty ended in another state."}, "notes": ["A learned potential took the relaxation's first steps, and DFT finished it. No distortion of lower symmetry was looked for, except any that an order of spins or orbitals brings, so the crystal may be unstable against one.", "The values with spin–orbit coupling rest on a further run, with no atom moved. All the others leave it out. In our tests on four compounds of Pb, formation energies lay 0.12 eV per atom below measured enthalpies on average without the coupling, and 0.03 below with it.", "The hull is built from a list of measured and predicted phases of these elements, in the same method. Most of those were relaxed by a learned potential and then loosely by DFT, which in a few left the potential's cell as it was.", "In our tests the cohesive energies of 22 transition metals missed by 0.4 eV per atom on average, and a compound carries its elements' errors in proportion.", "Without spin–orbit coupling, which lowers free atoms of Tl, Pb, Bi and Po, the cohesive energy is too high.", "The states at the Fermi level are averaged over about 0.1 eV.", "Our list of phases has no other structure of this formula, so none was compared.", "r²SCAN binds monovalent Cu in oxides too weakly against divalent Cu and the metal, by about 0.1 eV for each Cu atom in our test against measurement. So it makes Cu₂O unstable against CuO and Cu, though the real one is stable."], "structure": {"cell": {"a": 3.875, "c": 26.252}, "sites": [["Sr", "2a", 0, 0, 0], ["Bi", "4e", 0, 0, 0.3994], ["Cu", "4d", 0, 0.5, 0.25], ["O", "8g", 0, 0.5, 0.0626], ["Se", "4e", 0, 0, 0.1939]], "relaxed_in": "r²SCAN+rVV10", "before_relaxation": {"source": "a calculated one from the Alexandria database", "space_group": "I4/mmm", "cell": {"a": 3.938, "c": 27.145}, "sites": [["Sr", "2a", 0, 0, 0], ["Bi", "4e", 0, 0, 0.401], ["Cu", "4d", 0, 0.5, 0.25], ["O", "8g", 0, 0.5, 0.0614], ["Se", "4e", 0, 0, 0.1957]]}}, "values": {"formation_energy_eV_per_atom": -1.222, "energy_above_hull_meV_per_atom": 78, "cohesive_energy_eV_per_atom": 4.14, "band_gap_eV": 0.0, "states_at_fermi_level_per_eV_per_atom": 0.55, "unenhanced_sommerfeld_coefficient_mJ_per_K2_per_mol_of_atoms": 1.29, "density_g_per_cm3": 7.2, "volume_Å3_per_atom": 17.92, "magnetic_order": "none", "formation_energy_with_spin_orbit_eV_per_atom": -1.151, "band_gap_with_spin_orbit_eV": 0.0, "states_at_fermi_level_with_spin_orbit_per_eV_per_atom": 0.54, "dimensions_of_bonding": 2, "is_polar": false, "nearest_neighbours_Å": {"Bi–O": 2.18, "Cu–Se": 2.43, "Sr–O": 2.54}, "neighbours": {"Sr": "8 O at 2.54 Å [SrO₈ cube]", "Bi": "4 O at 2.18 Å [BiO₄, all to one side, with angles of 78 and 126°]", "Cu": "4 Se at 2.43 Å and 4 Cu at 2.74 Å [CuSe₄ tetrahedron]", "O": "2 Bi at 2.18 Å (126° apart) and 2 Sr at 2.54 Å", "Se": "4 Cu at 2.43 Å"}, "shortest_distances_of_other_pairs_Å": {"Sr–Bi": 3.81, "Sr–Sr": 3.88, "Bi–Bi": 3.88}, "lowest_mixture_of_other_formulas": [{"formula": "BiCuOSe", "space_group": "P4/nmm", "share_of_atoms": 0.428, "formation_energy_eV_per_atom": -0.765, "structure_is_from": "the Materials Project"}, {"formula": "SrSeO3", "space_group": "P2_1/m", "share_of_atoms": 0.214, "formation_energy_eV_per_atom": -2.11, "structure_is_from": "the Materials Project"}, {"formula": "SrBi2O4", "space_group": "C2/m", "share_of_atoms": 0.187, "formation_energy_eV_per_atom": -1.904, "structure_is_from": "the Materials Project"}, {"formula": "Sr2Bi2O2Se3", "space_group": "C2/m", "share_of_atoms": 0.096, "formation_energy_eV_per_atom": -1.723, "structure_is_from": "the Materials Project"}, {"formula": "Cu", "share_of_atoms": 0.075}], "energy_above_that_mixture_meV_per_atom": 78}, "notes_on_the_results": {"notes": ["Through its 8 O, Sr shares edges with 4 Sr and 8 Bi. Through its 4 O, Bi shares edges with 4 Sr, and corners with 4 Bi (Bi–O–Bi 126°). Through its 4 Se, Cu shares edges with 4 Cu, and corners with 4 Cu (Cu–Se–Cu 106°).", "The strongest bonds, judged by their lengths, form layers, and the shortest contact between those is Bi–Se at 3.68 Å.", "The formation energy is relative to fcc Sr (ferromagnetic in r²SCAN+rVV10, unlike the real metal; the moments lower that metal by about 8 meV per Sr atom), rhombohedral Bi, fcc Cu, O₂ molecules and trigonal Se.", "No lower state came from starting with parallel or opposed spins."]}, "run_times": {"relaxation_and_ground_state": ["The learned potential PET-MAD, first guess at the structure, which DFT may not use (11 atoms): 10 s on 4 vCPUs (AMD EPYC).", "r²SCAN+rVV10 single point, 7 runs (11 atoms): from 10 s (49 k-points, spin-polarised) to 39 s (243 k-points, spin-polarised, light settings) on 4 vCPUs, summing to 2.8 min.", "r²SCAN+rVV10 single point, 3 runs (22 atoms, 100 k-points, spin-polarised, light settings): 15 to 20 s each on 16 vCPUs (Intel Xeon), summing to 54 s.", "r²SCAN+rVV10 relaxation, 2 runs (11 atoms): 14 s (200 k-points, 7 steps) and 22 s (484 k-points, 4 steps) on 16 vCPUs (Intel Xeon).", "r²SCAN+rVV10 single point with band energies (11 atoms, 256 k-points, bands at 119 k-points): 17 s on 16 vCPUs (Intel Xeon).", "r²SCAN+rVV10 single point with density of states (11 atoms, 144 k-points, 1,152-point k-mesh for the density of states): 10 s on 16 vCPUs (Intel Xeon).", "r²SCAN+rVV10+SOC single point with density of states (11 atoms, 144 k-points, 1,152-point k-mesh for the density of states): 42 s on 16 vCPUs (Intel Xeon).", "Together these used 54 vCPU-minutes."]}}